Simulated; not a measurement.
{"formula": "Nb2AuSn", "space_group": "P4/mmm", "property": "optical response and colour of a metal", "method": {"name": "r²SCAN", "program": "dft", "known_error": "In our tests on 21 metals, its reflectance near 633 nm missed the measured one by 4 percentage points in the median, but by 19 to 28 in copper, TiN and AuAl₂, and in an earlier test by 38 in VN."}, "notes": ["The spectrum is that of independent particles, without local fields or spin–orbit coupling. The free electrons' damping isn't calculated, but taken as 0.1 eV. The transitions between bands are smeared by 0.1 eV, and their lifetimes, which would smooth peaks and dips, are left out.", "A reflectance is a flat surface's at normal incidence, and the colour is that of its mirror reflection in daylight. They and ε are means over polarisations. The film is free-standing and has that mean ε, and the sunlight is AM1.5G. The sphere is far smaller than the wavelength, and a value for a range is a mean over photon energy.", "r²SCAN puts the filled d bands of Au too high, so any transitions from them begin too low, in a true metal by some tenths of an eV.", "The lowest plasmon is taken as the first energy at which ε₁ rises through zero with an ε₂ under 2, or under 5 if that zero is sharp. The strongest peak of energy loss can lie far higher. Over 8 eV ε₁ often grazes zero, so the plasmon can be many eV wide, and another zero could have counted. Its energy hasn't been tested against measurement."], "caution": "The crystal's structure or ground state is in some doubt; see the notes after the results.", "values": {"unscreened_plasma_energy_of_free_electrons_eV": 4.58, "least_unscreened_plasma_energy_over_polarisations_eV": 3.58, "polarisation_of_plasmon_and_onset": "across c", "lowest_plasmon_eV": 15.97, "interband_onset_eV": null, "reflectance_percent": {"450 nm": 46, "550 nm": 48, "633 nm": 53, "650 nm": 54}, "permittivity_at_633_nm": {"ε1": -1.1, "ε2": 18}, "interband_ε2": {"0.5 eV": 64, "0.75 eV": 40, "1 eV": 31, "1.25 eV": 28, "1.5 eV": 23, "2 eV": 17, "3 eV": 15, "5 eV": 13}, "plasmonic_quality_−ε1/ε2_at_633_nm": 0.06, "colour_CIELAB": {"L*": 75, "a*": 3, "b*": 3, "C*": 4}, "sunlight_absorbed_by_an_opaque_piece_percent": 43, "daylight_through_a_10_nm_film_percent": 28, "width_of_hyperbolic_range_eV": 0.0, "absorption_of_a_small_sphere_in_water_um2_per_um3": {"400 to 700 nm": 15, "700 to 1350 nm": 5.5}, "mean_interband_ε2_from_800_to_2500_nm": 35}, "structure": {"cell": {"a": 4.06, "c": 4.459}, "sites": [["Nb", "2e", 0, 0.5, 0.5], ["Au", "1a", 0, 0, 0], ["Sn", "1c", 0.5, 0.5, 0]], "relaxed_in": "r²SCAN", "starting_structure": "a calculated one from the Alexandria database"}, "ground_state": {"method": "r²SCAN", "program": "dft", "energy_above_hull_meV_per_atom": 33, "magnetic_order": "none"}, "notes_on_the_results": {"notes": ["The free electrons' plasma energy is 4.58 eV (5.0 across c and 3.6 along c). The plasmon is given for light polarised across c, where the crystal conducts best. That polarisation's ε₁ first rises through zero at 2.06 eV, but with an ε₂ of 17 that is too damped to count as a plasmon. The lowest zero that is sharp, or has little loss, is the plasmon at 15.97 eV.", "Up to 8 eV, the mean ε₂ of the transitions between bands has a local peak of 17 at 4.6 eV. For light polarised across c, the ε₂ of the transitions between bands is already over 1 at 0.3 eV, the lowest energy that is looked at, so no onset is given. A clear window, in which it stays under 1 just above the plasmon, is looked for only where the plasmon lies under 5 eV.", "The absorption of a small sphere of it in water has no strong, clear peak between 0.5 and 5 eV, but rises to 37 μm² per μm³ by 5 eV. The sphere's plasmon needs ε₁ near −3.5 and a small ε₂.", "From 4.66 eV to 5.95 eV, ε₁ is negative for one polarisation and positive for another, and that is the widest of several such stretches. But to count as hyperbolic it has to be larger in size than ε₂ in both, and no such range is 0.05 eV wide. Within that stretch it comes nearest at 5.32 eV, where ε is −4.7 + 15i across c and 3.3 + 11i along c.", "The remaining notes are on the crystal's structure and ground state.", "The crystal lies 33 meV per atom above another structure of this formula, one from Alexandria in space group I4/mmm."]}, "run_times": {"this_property": ["r²SCAN single point with independent-particle optics (4 atoms, 768 k-points, 384-point k-mesh for the optics, 64 bands, k·p interpolation between the k-points): 57 s on 4 vCPUs (Intel Xeon)."]}}